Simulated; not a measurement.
{"material": "Sc₃RuC₄ on AlGaN₂(10-10)", "family": "contacts to nitride semiconductors", "design": {"semiconductor": "AlGaN2", "face": "(10-10)", "contact": "Sc3RuC4"}, "name": "Sc₃RuC₄ on AlGaN₂(10-10)", "semiconductor": "AlGaN2", "semiconductor_face": "(10-10)", "contact": "Sc3RuC4", "contact_structure": "relaxed from COD 4302610", "contact_space_group": "Immm", "spin": "none, so any magnetic order is left out", "terminating_element": null, "segregated_element": null, "method": "Periodic cells of alternating semiconductor and contact, each with two interfaces and its own orientation of the contact, which takes the strain. The learned potential PET-MAD chose each cell's endings and arrangement. Our DFT code then relaxed all but the semiconductor's middle in r²SCAN (PAW, 480 eV). A barrier joins r²SCAN's Fermi level to the bulk's HSE06 band edges through the electrostatic potential in that middle, with spin–orbit coupling in the valence edge. It is the named face's, and the interface energy is the mean of that face's and the opposite one's. The interface energy is against the bulk semiconductor and the strained contact, whose strain energy is the learned potential's, at the chemical potentials given, which are in the middle of any range that is left free, and against the pure element for any added atoms. That with no reservoir has each cell at the potentials that favour it least, of those that the two crystals allow with the difference between the two mixed elements held as given. A relaxation has settled once its forces are under 0.12 eV/Å and the next step promises under 0.03 eV, or once they are under 0.35 eV/Å and two steps have gained under 0.03 eV.", "check_against_measurements": {"summary": "This method failed its comparison with measurements on such contacts. Against published electron barriers of 13 contacts on GaN and AlN, it was 1.16 eV off (root mean square), though studies of n-type and p-type layers differ by more than that among themselves. Within one study, the difference between two contacts was 1.00 eV off, which is worse than the 0.42 eV of predicting none. AlGaN₂, BN, most compounds and interface energies are unchecked. That comparison came before the search was made to favour stoichiometric faces, and a rerun of most of its cases was still worse than predicting none. The calculated gaps of GaN and AlN are 3.15 and 5.61 eV, against a measured 3.43 (Liu et al., MRS Proceedings) and 6.02 (Physical Review B 82, 075208, 2010). So these values are this method's, and aren't known to be a real contact's.", "properties": {}}, "notes": ["with one cell, the barrier is that of the arrangement found, and another search could give a different one", "this face is nonpolar, but the ordered crystal's two sides differ, so the barrier is one side's, and is rough, as the potential's slope in the semiconductor's middle is followed in a straight line to the face", "every interface is clean and at 0 K; the search lets the outer 3 to 4 Å of each crystal mix, which for a reactive metal can take up most or all of the contact, as that may be only 11 Å thick", "the search is short and can miss the lowest arrangement, and the barriers have no image lowering or band bending", "the k-mesh is shifted to leave out the zone's centre, so states at a band's very edge aren't sampled; a negative barrier means that the Fermi level lies in the band, and its size is rough", "VASP supplied the band edges' small steps from the k-mesh to the true extrema, and the spin–orbit shift", "the two mixed elements' chemical potentials differ as the energies of formation of AlN and GaN do, or as nearly as the contact allows", "in choosing the cells, any more or less N than a stoichiometric face has was priced at whichever end of the semiconductor's range of chemical potentials favours it least", "AlGaN₂ is an ordered crystal, which stands for the alloy with equal parts"], "electron_barrier_eV": 1.92, "hole_barrier_eV": 2.27, "hse06_band_gap_eV": 4.18, "interface_energy_J_per_m2": 1.03, "interface_energy_with_no_reservoir_J_per_m2": 2.05, "values_are": "means over the cells", "cells_without_a_result": 0, "barrier_standard_error_eV": 0.27, "barrier_standard_error_is": "from the 0.27 eV by which such a contact's cells usually scatter", "chemical_potentials_against_the_elements_eV": {"Al": -2.6, "Ga": -0.65, "N": -0.65, "Sc": -0.59, "Ru": -1.76, "C": -0.44}, "cells": [{"contact_face": "(011)", "contact_strains_percent": [2.6, -4.4], "area_angstrom2": 64.1, "formula": "C35Al34Ga35N71Ru6Sc28", "electron_barrier_eV": 1.92, "hole_barrier_eV": 2.27, "interface_energy_J_per_m2": 1.03, "rough_electron_barrier_at_the_opposite_face_eV": 1.52, "k_mesh": [4, 4, 1], "largest_force_eV_per_angstrom": 0.165, "relaxation_settled": true, "thickest_mixed_layer_angstrom": 0.0, "contact_atoms": 69, "contact_atoms_over_3.6_angstrom_from_the_semiconductors": 42, "structure_from_the_learned_potential": {"lattice_angstrom": [[6.291, 5.098, 0.0], [-6.291, 5.098, 0.0], [-0.894, 0.478, 37.125]], "species": ["Sc", "C", "Sc", "Sc", "C", "C", "C", "C", "Sc", "C", "C", "Sc", "C", "Sc", "C", "C", "C", "C", "Sc", "Sc", "Sc", "Sc", "N", "Al", "N", "N", "Al", "N", "Ga", "N", "N", "Ga", "Ga", "N", "Ga", "Al", "N", "Al", "Al", "N", "Al", "N", "N", "N", "N", "N", "N", "Ga", "Ga", "Ga", "Ga", "Al", "N", "Al", "N", "Al", "N", "Al", "N", "Ga", "N", "Ga", "N", "Ga", "N", "Ga", "N", "Al", "N", "Al", "N", "Al", "N", "Al", "N", "Ga", "N", "Ga", "N", "Ga", "N", "Ga", "N", "Al", "N", "Al", "N", "Al", "N", "Al", "N", "Ga", "N", "Ga", "N", "Ga", "N", "Ga", "N", "Al", "N", "Al", "N", "Al", "N", "Al", "N", "Ga", "N", "Ga", "N", "Ga", "N", "Ga", "N", "Al", "N", "Al", "N", "Al", "N", "Al", "N", "Ga", "N", "Ga", "N", "Ga", "N", "Ga", "N", "Al", "Al", "Al", "Al", "N", "N", "N", "N", "N", "N", "Ga", "Ga", "Ga", "N", "N", "Ga", "Al", "Al", "N", "N", "Al", "Al", "N", "N", "Ga", "N", "N", "N", "N", "Ga", "Ga", "Sc", "Sc", "Sc", "C", "C", "Sc", "C", "Sc", "Sc", "C", "C", "C", "C", "C", "C", "Sc", "C", "Sc", "C", "Sc", "Ru", "Ru", "Ru", "Sc", "Sc", "Sc", "C", "C", "C", "C", "C", "C", "Sc", "Sc", "Sc", "C", "C", "C", "C", "C", "C", "Sc", "Sc", "Sc", "Ru", "Ru", "Ru"], "cartesian_positions_angstrom": [[-2.647, 3.141, -15.663], [-0.39, 3.135, -15.651], [-2.591, 6.555, -15.582], [3.654, 5.009, -15.555], [-0.377, 6.703, -15.501], [-0.378, 9.987, -15.358], [-3.951, 4.922, -14.545], [2.508, 3.146, -14.582], [0.613, 4.894, -14.604], [2.512, 6.636, -14.363], [-0.866, 3.097, -14.324], [0.75, 1.574, -14.271], [-0.759, 6.61, -14.105], [0.846, 8.223, -14.047], [5.554, 4.903, -13.962], [2.516, 4.191, -13.755], [-3.791, 5.202, -13.294], [2.522, 5.505, -13.302], [-1.969, 8.159, -13.052], [-2.138, 2.028, -12.941], [-0.013, 5.894, -11.764], [0.027, 10.185, -11.586], [-0.017, 8.023, -11.555], [-3.164, 4.993, -11.356], [-2.981, 3.132, -11.356], [3.102, 3.195, -11.315], [2.991, 5.045, -11.213], [4.62, 5.666, -10.51], [1.415, 2.507, -10.532], [-1.638, 5.683, -10.497], [-4.653, 5.615, -10.41], [1.695, 7.671, -10.434], [-1.301, 2.58, -10.412], [1.526, 5.719, -10.376], [-1.674, 7.63, -10.324], [-1.576, 5.094, -8.637], [1.562, 3.192, -8.673], [4.705, 5.125, -8.632], [-4.709, 5.109, -8.603], [1.578, 8.312, -8.638], [1.541, 5.088, -8.602], [-1.55, 3.205, -8.62], [-1.561, 8.328, -8.598], [-0.009, 0.586, -7.732], [3.136, 5.672, -7.722], [-0.021, 5.679, -7.717], [-3.135, 5.679, -7.716], [3.153, 7.634, -7.721], [-3.169, 7.641, -7.716], [0.016, 7.639, -7.705], [0.019, 2.548, -7.696], [-0.005, 5.108, -5.889], [0.003, 3.215, -5.901], [-3.141, 5.105, -5.892], [-3.144, 3.21, -5.917], [3.146, 5.106, -5.893], [3.142, 3.212, -5.914], [-0.002, 0.01, -5.895], [0.003, 8.312, -5.909], [-1.573, 2.55, -4.994], [4.718, 5.681, -4.994], [1.573, 7.647, -4.994], [1.573, 5.681, -4.994], [1.573, 2.55, -4.994], [-4.718, 5.681, -4.994], [-1.573, 7.647, -4.994], [-1.573, 5.681, -4.994], [1.573, 5.109, -3.178], [1.573, 3.217, -3.178], [-1.573, 5.109, -3.178], [-1.573, 3.217, -3.178], [4.718, 5.109, -3.178], [-1.573, 8.314, -3.178], [-4.718, 5.109, -3.178], [1.573, 8.314, -3.178], [0.0, 2.55, -2.27], [0.0, 0.584, -2.27], [-3.145, 2.55, -2.27], [3.145, 5.681, -2.27], [3.145, 2.55, -2.27], [-3.145, 5.681, -2.27], [0.0, 7.647, -2.27], [0.0, 5.681, -2.27], [3.145, 5.109, -0.454], [3.145, 3.217, -0.454], [0.0, 5.109, -0.454], [0.0, 3.217, -0.454], [0.0, 0.012, -0.454], [0.0, 8.314, -0.454], [-3.145, 5.109, -0.454], [-3.145, 3.217, -0.454], [1.573, 2.55, 0.454], [-4.718, 5.681, 0.454], [-1.573, 2.55, 0.454], [4.718, 5.681, 0.454], [-1.573, 7.647, 0.454], [-1.573, 5.681, 0.454], [1.573, 7.647, 0.454], [1.573, 5.681, 0.454], [4.718, 5.109, 2.27], [-1.573, 8.314, 2.27], [1.573, 5.109, 2.27], [1.573, 3.217, 2.27], [-4.718, 5.109, 2.27], [1.573, 8.314, 2.27], [-1.573, 5.109, 2.27], [-1.573, 3.217, 2.27], [3.145, 2.55, 3.178], [-3.145, 5.681, 3.178], [0.0, 2.55, 3.178], [0.0, 0.584, 3.178], [0.0, 7.647, 3.178], [0.0, 5.681, 3.178], [-3.145, 2.55, 3.178], [3.145, 5.681, 3.178], [0.0, 0.012, 4.994], [0.0, 8.314, 4.994], [3.145, 5.109, 4.994], [3.145, 3.217, 4.994], [-3.145, 5.109, 4.994], [-3.145, 3.217, 4.994], [0.0, 5.109, 4.994], [0.0, 3.217, 4.994], [-1.576, 7.648, 5.892], [-1.578, 5.685, 5.908], [1.573, 2.55, 5.89], [-4.713, 5.684, 5.902], [1.58, 7.652, 5.897], [1.579, 5.689, 5.899], [-1.578, 2.556, 5.902], [4.71, 5.687, 5.901], [1.6, 5.112, 7.689], [-4.699, 5.108, 7.697], [4.698, 5.11, 7.693], [-1.589, 5.11, 7.706], [1.575, 3.218, 7.725], [-1.589, 8.309, 7.738], [-1.593, 3.218, 7.744], [1.599, 8.312, 7.741], [-0.005, 0.601, 8.538], [0.017, 5.696, 8.556], [0.011, 7.653, 8.581], [-0.011, 2.557, 8.612], [-3.166, 7.628, 8.626], [-3.15, 5.669, 8.662], [3.148, 5.678, 8.66], [3.155, 7.652, 8.7], [0.059, 5.056, 10.286], [6.278, 5.16, 10.294], [0.005, 8.352, 10.438], [-0.002, 3.199, 10.447], [3.162, 5.107, 10.481], [-3.175, 5.102, 10.506], [3.115, 3.2, 10.512], [-3.164, 3.208, 10.591], [-1.563, 7.613, 11.212], [-1.487, 5.69, 11.255], [-4.793, 5.683, 11.338], [1.558, 5.665, 11.372], [4.762, 5.586, 11.377], [1.526, 7.617, 11.386], [1.523, 2.526, 11.382], [-1.537, 2.518, 11.751], [-0.153, 5.597, 12.925], [-0.002, 9.927, 12.954], [1.261, 3.385, 13.265], [0.912, 7.787, 13.406], [2.939, 5.401, 13.723], [-1.886, 2.049, 14.049], [-3.32, 6.919, 14.17], [-3.467, 3.756, 14.296], [4.589, 3.948, 14.26], [-1.713, 5.322, 14.402], [1.162, 6.879, 14.419], [-4.999, 5.418, 14.617], [1.435, 3.642, 14.534], [3.97, 7.021, 15.349], [0.002, 1.931, 15.422], [4.086, 3.625, 15.474], [0.142, 8.71, 15.595], [-2.25, 5.369, 15.671], [0.051, 5.375, 15.789], [2.147, 6.846, 16.381], [2.116, 3.687, 16.38], [-4.161, 5.508, 16.506], [-2.043, 7.112, 17.281], [-2.116, 3.614, 17.235], [4.253, 5.341, 17.198], [0.225, 7.047, 17.384], [0.176, 3.607, 17.322], [-6.092, 5.371, 17.354], [3.074, 7.023, 18.388], [3.075, 3.674, 18.406], [-3.221, 5.366, 18.452], [1.395, 1.943, 18.539], [1.412, 8.75, 18.491], [1.42, 5.352, 18.657], [-0.291, 3.621, 18.656], [6.013, 5.347, 18.712], [-0.255, 7.086, 18.736], [2.601, 3.618, 19.761], [-3.682, 5.368, 19.792], [2.594, 7.046, 19.752], [-1.456, 8.798, 19.944], [-1.411, 5.352, 19.807], [-1.448, 1.903, 19.857], [0.665, 7.226, 20.7], [0.677, 3.481, 20.602], [-5.606, 5.322, 20.743]]}, "structure_relaxed_in_r2scan": {"lattice_angstrom": [[6.291, 5.098, 0.0], [-6.291, 5.098, 0.0], [-0.902, 0.449, 37.191]], "species": ["Sc", "C", "Sc", "Sc", "C", "C", "C", "C", "Sc", "C", "C", "Sc", "C", "Sc", "C", "C", "C", "C", "Sc", "Sc", "Sc", "Sc", "N", "Al", "N", "N", "Al", "N", "Ga", "N", "N", "Ga", "Ga", "N", "Ga", "Al", "N", "Al", "Al", "N", "Al", "N", "N", "N", "N", "N", "N", "Ga", "Ga", "Ga", "Ga", "Al", "N", "Al", "N", "Al", "N", "Al", "N", "Ga", "N", "Ga", "N", "Ga", "N", "Ga", "N", "Al", "N", "Al", "N", "Al", "N", "Al", "N", "Ga", "N", "Ga", "N", "Ga", "N", "Ga", "N", "Al", "N", "Al", "N", "Al", "N", "Al", "N", "Ga", "N", "Ga", "N", "Ga", "N", "Ga", "N", "Al", "N", "Al", "N", "Al", "N", "Al", "N", "Ga", "N", "Ga", "N", "Ga", "N", "Ga", "N", "Al", "N", "Al", "N", "Al", "N", "Al", "N", "Ga", "N", "Ga", "N", "Ga", "N", "Ga", "N", "Al", "Al", "Al", "Al", "N", "N", "N", "N", "N", "N", "Ga", "Ga", "Ga", "N", "N", "Ga", "Al", "Al", "N", "N", "Al", "Al", "N", "N", "Ga", "N", "N", "N", "N", "Ga", "Ga", "Sc", "Sc", "Sc", "C", "C", "Sc", "C", "Sc", "Sc", "C", "C", "C", "C", "C", "C", "Sc", "C", "Sc", "C", "Sc", "Ru", "Ru", "Ru", "Sc", "Sc", "Sc", "C", "C", "C", "C", "C", "C", "Sc", "Sc", "Sc", "C", "C", "C", "C", "C", "C", "Sc", "Sc", "Sc", "Ru", "Ru", "Ru"], "cartesian_positions_angstrom": [[-2.657, 3.12, -15.72], [-0.392, 3.176, -15.708], [-2.57, 6.622, -15.632], [3.732, 4.989, -15.541], [-0.36, 6.605, -15.562], [-0.356, 10.011, -15.419], [-3.912, 4.935, -14.562], [2.502, 3.211, -14.611], [0.669, 4.881, -14.559], [2.512, 6.632, -14.397], [-0.875, 3.116, -14.403], [0.762, 1.564, -14.373], [-0.754, 6.594, -14.14], [0.782, 8.242, -14.23], [5.58, 4.945, -13.934], [2.573, 4.191, -13.68], [-3.698, 5.217, -13.328], [2.533, 5.55, -13.3], [-1.987, 8.155, -13.073], [-2.141, 2.064, -12.986], [-0.021, 5.921, -11.775], [0.0, 10.144, -11.665], [-0.033, 8.025, -11.486], [-3.165, 4.999, -11.369], [-2.972, 3.14, -11.334], [3.105, 3.202, -11.263], [2.992, 5.068, -11.247], [4.633, 5.658, -10.498], [1.435, 2.495, -10.508], [-1.645, 5.692, -10.488], [-4.67, 5.613, -10.434], [1.694, 7.679, -10.433], [-1.315, 2.556, -10.398], [1.528, 5.732, -10.373], [-1.671, 7.64, -10.31], [-1.576, 5.101, -8.655], [1.561, 3.197, -8.648], [4.706, 5.121, -8.644], [-4.715, 5.111, -8.629], [1.581, 8.318, -8.624], [1.539, 5.096, -8.615], [-1.546, 3.211, -8.605], [-1.56, 8.326, -8.565], [-0.008, 0.588, -7.73], [3.136, 5.676, -7.719], [-0.021, 5.682, -7.714], [-3.14, 5.68, -7.717], [3.154, 7.636, -7.725], [-3.167, 7.641, -7.713], [0.02, 7.638, -7.706], [0.018, 2.548, -7.693], [-0.005, 5.108, -5.897], [0.002, 3.215, -5.891], [-3.143, 5.105, -5.903], [-3.144, 3.209, -5.911], [3.145, 5.106, -5.901], [3.142, 3.212, -5.903], [-0.002, 0.009, -5.905], [0.004, 8.311, -5.901], [-1.573, 2.55, -4.994], [4.718, 5.681, -4.994], [1.573, 7.647, -4.994], [1.573, 5.681, -4.994], [1.573, 2.55, -4.994], [-4.718, 5.681, -4.994], [-1.573, 7.647, -4.994], [-1.573, 5.681, -4.994], [1.573, 5.109, -3.178], [1.573, 3.217, -3.178], [-1.573, 5.109, -3.178], [-1.573, 3.217, -3.178], [4.718, 5.109, -3.178], [-1.573, 8.314, -3.178], [-4.718, 5.109, -3.178], [1.573, 8.314, -3.178], [0.0, 2.55, -2.27], [0.0, 0.584, -2.27], [-3.145, 2.55, -2.27], [3.145, 5.681, -2.27], [3.145, 2.55, -2.27], [-3.145, 5.681, -2.27], [0.0, 7.647, -2.27], [0.0, 5.681, -2.27], [3.145, 5.109, -0.454], [3.145, 3.217, -0.454], [0.0, 5.109, -0.454], [0.0, 3.217, -0.454], [0.0, 0.012, -0.454], [0.0, 8.314, -0.454], [-3.145, 5.109, -0.454], [-3.145, 3.217, -0.454], [1.573, 2.55, 0.454], [-4.718, 5.681, 0.454], [-1.573, 2.55, 0.454], [4.718, 5.681, 0.454], [-1.573, 7.647, 0.454], [-1.573, 5.681, 0.454], [1.573, 7.647, 0.454], [1.573, 5.681, 0.454], [4.718, 5.109, 2.27], [-1.573, 8.314, 2.27], [1.573, 5.109, 2.27], [1.573, 3.217, 2.27], [-4.718, 5.109, 2.27], [1.573, 8.314, 2.27], [-1.573, 5.109, 2.27], [-1.573, 3.217, 2.27], [3.145, 2.55, 3.178], [-3.145, 5.681, 3.178], [0.0, 2.55, 3.178], [0.0, 0.584, 3.178], [0.0, 7.647, 3.178], [0.0, 5.681, 3.178], [-3.145, 2.55, 3.178], [3.145, 5.681, 3.178], [0.0, 0.012, 4.994], [0.0, 8.314, 4.994], [3.145, 5.109, 4.994], [3.145, 3.217, 4.994], [-3.145, 5.109, 4.994], [-3.145, 3.217, 4.994], [0.0, 5.109, 4.994], [0.0, 3.217, 4.994], [-1.576, 7.65, 5.907], [-1.578, 5.689, 5.89], [1.575, 2.551, 5.904], [-4.712, 5.686, 5.888], [1.579, 7.652, 5.914], [1.58, 5.691, 5.886], [-1.579, 2.555, 5.913], [4.711, 5.689, 5.888], [1.599, 5.12, 7.694], [-4.699, 5.111, 7.7], [4.698, 5.116, 7.699], [-1.59, 5.118, 7.704], [1.58, 3.223, 7.719], [-1.587, 8.316, 7.731], [-1.595, 3.225, 7.734], [1.592, 8.313, 7.742], [-0.002, 0.611, 8.519], [0.012, 5.707, 8.531], [0.0, 7.663, 8.62], [-0.011, 2.561, 8.614], [-3.158, 7.638, 8.653], [-3.148, 5.679, 8.636], [3.149, 5.69, 8.644], [3.156, 7.658, 8.716], [0.034, 5.067, 10.274], [6.292, 5.18, 10.291], [-0.009, 8.378, 10.443], [-0.011, 3.206, 10.424], [3.156, 5.119, 10.492], [-3.16, 5.12, 10.507], [3.12, 3.213, 10.496], [-3.157, 3.215, 10.586], [-1.58, 7.652, 11.343], [-1.483, 5.696, 11.217], [-4.777, 5.706, 11.301], [1.529, 5.676, 11.31], [4.773, 5.639, 11.324], [1.522, 7.622, 11.38], [1.523, 2.541, 11.366], [-1.526, 2.521, 11.755], [-0.097, 5.7, 12.9], [-0.032, 9.875, 12.951], [1.273, 3.349, 13.238], [0.909, 7.779, 13.403], [2.995, 5.396, 13.989], [-1.803, 2.085, 14.088], [-3.316, 6.817, 14.159], [-3.454, 3.693, 14.267], [4.63, 3.891, 14.272], [-1.623, 5.286, 14.415], [1.244, 6.906, 14.44], [-4.977, 5.371, 14.583], [1.466, 3.601, 14.491], [4.07, 7.042, 15.418], [0.054, 1.873, 15.415], [4.106, 3.593, 15.5], [0.134, 8.732, 15.604], [-2.159, 5.326, 15.672], [0.145, 5.391, 15.809], [2.174, 7.122, 16.413], [2.12, 3.509, 16.366], [-4.112, 5.387, 16.512], [-2.02, 7.058, 17.278], [-2.049, 3.617, 17.252], [4.251, 5.343, 17.199], [0.265, 7.028, 17.411], [0.241, 3.593, 17.346], [-6.071, 5.333, 17.373], [3.121, 7.018, 18.437], [3.113, 3.63, 18.41], [-3.187, 5.338, 18.48], [1.431, 1.917, 18.579], [1.434, 8.74, 18.594], [1.499, 5.322, 18.579], [-0.237, 3.629, 18.656], [6.04, 5.324, 18.727], [-0.219, 7.039, 18.741], [2.636, 3.612, 19.775], [-3.654, 5.342, 19.807], [2.625, 7.034, 19.785], [-1.406, 8.775, 19.97], [-1.383, 5.358, 19.854], [-1.4, 1.901, 19.892], [0.702, 7.015, 20.717], [0.688, 3.626, 20.641], [-5.546, 5.357, 20.767]]}}], "notes_on_the_results": {"notes": ["the search could add or remove atoms at the chemical potentials given, as if from a reservoir, and the interface energy includes what that gained; had the two crystals been their only source, with pure elements left over or the alloy's proportions shifted, the same cells would give 2.05 J/m², or less if those elements reacted in turn"]}, "run_times": ["structure search with the learned potential PET-MAD (209 atoms): 1,069 s on 16 vCPUs (AMD EPYC).", "r²SCAN relaxation in our DFT code (209 atoms): 861 s on 16 vCPUs (Intel Xeon).", "r²SCAN single point in our DFT code (209 atoms): 1,570 s on 16 vCPUs (Intel Xeon)."]}